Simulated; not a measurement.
{"formula": "CrPO4", "space_group": "Cmcm", "property": "lattice thermal conductivity", "of": {"temperature_K": 300}, "method": {"name": "the phonons' Boltzmann equation with three-phonon, four-phonon and isotope scattering but none by spins, and wave-like tunnelling between branches, on forces from r²SCAN+U", "program": "The DFT code, phono3py 4.13 and FourPhonon 1.3, with our own scripts for the force constants", "known_error": "In our test of r²SCAN near 300 K on 44 crystals that are bonded in three dimensions, it lay typically 13% above single crystals' measured values and 50% above polycrystals', and one in ten was off by a factor of 2. None of those was a metal or a magnet, or held hydrogen."}, "notes": ["The crystal is taken as perfectly ordered, and any mixing of its elements on one kind of site, as in a solid solution, would usually lower the conductivity, and greatly if their masses differ widely.", "The conductivity is a mean over directions, for the perfect lattice as it is at 0 K, whether or not that survives to this temperature.", "The force constants were fitted to the forces in 118 randomly displaced supercells, with Born charges found by perturbation theory with PBEsol+U, on the crystal as relaxed in that, with a U of 2.8 eV on Cr.", "The forces are those of the antiferromagnetic state that was calculated, at 0 K. Heat that the spins carry is left out, and so is their scattering of phonons. That scattering would lower the lattice's part, above all where the spins are disordered. In our test at 300 K, MnF₂, MnO and MnTe, and NiO and Fe₂O₃ with a U, came out at 0.7 to 1.4 times their measured conductivities, but Cr₂O₃ at 3.4 times.", "The strongest bonds set the cubic forces' share, which says little of a loosely held atom.", "The carriers' medians are weighted by the heat that each mode carries, and that of the free path needn't be the product of the other two. These medians follow whichever modes still carry the heat, so more scattering can raise them.", "Branches are counted from the lowest at each wavevector.", "The phonons' mesh has 630 wavevectors, and a listed mode's share of the heat is that of all its equivalent wavevectors together. The modes nearest Γ also stand for the longer waves that the mesh misses, so their shares, and those of the lowest frequencies, depend on the mesh.", "Tunnelling between branches is in the conductivity, and is left out of the shares of the heat and of the medians.", "The grains' walls are taken to scatter every phonon. The values by axis within one grain have the bulk crystal's tunnelling.", "An element's sites are numbered in the order in which the structure lists them.", "The heat capacity and the diffusivity too are the vibrations' alone.", "Wavevectors q are in the reciprocal axes of the conventional cell.", "The remaining notes are on the crystal's structure and ground state.", "In our tests on oxides, the gap in r²SCAN with a U missed measured ones by 0.5 eV on average, and was about as often too wide as too narrow.", "r²SCAN+U can choose the wrong magnetic order, or give one to a crystal that really has none."], "structure": {"cell": {"a": 5.184, "b": 7.79, "c": 6.134}, "sites": [["Cr", "4a", 0, 0, 0], ["P", "4c", 0, 0.3496, 0.25], ["O", "8f", 0, 0.2459, 0.0429], ["O", "8g", 0.2454, 0.4697, 0.25]], "relaxed_in": "r²SCAN+U (U = 1 eV on Cr)", "starting_structure": "a calculated one from the Materials Project"}, "values": {"conductivity_W_per_m_K": 33, "conductivity_by_axis_W_per_m_K": {"a": 41, "b": 30, "c": 30}, "isotopically_pure_conductivity_W_per_m_K": 34, "conductivity_in_100_nm_grains_W_per_m_K": 18, "conductivity_by_axis_within_one_100_nm_grain_W_per_m_K": {"a": 22, "b": 14, "c": 17}, "frequency_below_which_heat_is_carried_in_100_nm_grains_cm-1": {"50%": 153, "90%": 309}, "percent_of_heat_by_the_lowest_three_branches_in_100_nm_grains": 62, "lattice_thermal_diffusivity_mm2_per_s": 13, "isochoric_heat_capacity_MJ_per_m3_K": 2.52, "heat_carriers": {"median_free_path_nm": 75, "median_speed_km_per_s": 4.4, "median_lifetime_ps": 16, "percent_of_heat_capacity_that_carries_half_the_heat": 1.7}, "frequency_below_which_heat_is_carried_cm-1": {"50%": 111, "90%": 257}, "percent_of_heat_by_frequency_cm-1": {"0 to 50": 13, "50 to 100": 32, "100 to 150": 23, "150 to 200": 14, "200 to 250": 7, "250 to 300": 5, "300 to 350": 3, "over 350": 3}, "percent_of_heat_by_branch": {"1": 31, "2": 22, "3": 24, "4": 4, "5": 4, "6": 2, "7 to 36": 12}, "modes_that_carry_the_most_heat": [{"branch": 3, "at": "q = (1/9, 0, 0)", "equivalent_wavevectors": 2, "frequency_cm-1": 68, "speed_km_per_s": 9.4, "lifetime_ps": 60, "percent_of_heat": 2.7}, {"branch": 3, "at": "q = (0, 1/5, 0)", "equivalent_wavevectors": 2, "frequency_cm-1": 61, "speed_km_per_s": 7.1, "lifetime_ps": 76, "percent_of_heat": 2.5}, {"branch": 1, "at": "q = (1/9, 0, 1/7)", "equivalent_wavevectors": 4, "frequency_cm-1": 46, "speed_km_per_s": 4.3, "lifetime_ps": 140, "percent_of_heat": 2.5}, {"branch": 3, "at": "q = (1/9, 1/5, 0)", "equivalent_wavevectors": 4, "frequency_cm-1": 90, "speed_km_per_s": 8.3, "lifetime_ps": 34, "percent_of_heat": 2.4}, {"branch": 1, "at": "q = (1/9, 0, 0)", "equivalent_wavevectors": 2, "frequency_cm-1": 32, "speed_km_per_s": 4.5, "lifetime_ps": 200, "percent_of_heat": 2.1}, {"branch": 3, "at": "q = (0, 0, 1/7)", "equivalent_wavevectors": 2, "frequency_cm-1": 53, "speed_km_per_s": 6.7, "lifetime_ps": 76, "percent_of_heat": 2.0}, {"branch": 1, "at": "q = (1/9, 1/5, 1/7)", "equivalent_wavevectors": 8, "frequency_cm-1": 58, "speed_km_per_s": 4.5, "lifetime_ps": 51, "percent_of_heat": 1.8}, {"branch": 1, "at": "q = (1/9, 1/5, 0)", "equivalent_wavevectors": 4, "frequency_cm-1": 51, "speed_km_per_s": 4.6, "lifetime_ps": 79, "percent_of_heat": 1.8}], "heat_capacity_weighted_anharmonic_linewidth_percent_of_frequency": 0.66, "cubic_forces_at_classical_thermal_displacements_percent_of_harmonic": 12, "four_phonon_percent_of_heat_carrying_phonons_scattering": 3, "tunnelling_percent_of_conductivity": 1}, "ground_state": {"method": "r²SCAN+U", "program": "dft", "energy_above_hull_meV_per_atom": 0, "magnetic_order": "antiferromagnetic"}, "notes_on_the_results": {"notes": ["The conductivity would be 3% higher without four-phonon scattering, and unchanged in the relaxation-time approximation.", "Our own correction for the longest sound waves, which phono3py's mesh samples poorly, gives 13% of the conductivity.", "By the fitted force constants, the lowest optical mode at Γ is 199 cm⁻¹, moving the atoms mostly along c, with 68% of its kinetic energy on O (65% on O1) and 32% on P; and the lowest mode of the waves that double the cell, at q = (1/2, 1/2, 0), is 132 cm⁻¹, moving the atoms mostly along b, with 42% of its kinetic energy on O (25% on O1 and 17% on O2), 39% on Cr and 19% on P.", "A separate calculation of its harmonic spectrum, by frozen waves, found no imaginary mode at its own wavevectors."]}, "run_times": {"this_property": ["Drawing of randomly displaced supercells: 1 s on 4 vCPUs (AMD EPYC).", "r²SCAN+U single point, 104 runs (spin-polarised): from 9 s (48 atoms, 6 k-points) to 24 s (60 atoms, 12 k-points) on 16 vCPUs (AMD EPYC), summing to 24 min.", "r²SCAN+U single point, 18 runs (36 atoms, spin-polarised): from 15 s (6 k-points) to 23 s (2×2×2 k-mesh) on 4 vCPUs (AMD EPYC), summing to 5.5 min.", "PBEsol+U single point, 2 runs (12 atoms, spin-polarised): 7 s (72 k-points) and 15 s (320 k-points) on 4 vCPUs (AMD EPYC).", "PBEsol+U relaxation (12 atoms, 72 k-points, spin-polarised, 6 steps): 15 s on 4 vCPUs (AMD EPYC).", "PBEsol+U single point with band energies, 3 runs (12 atoms, 320 k-points, spin-polarised): from 8 s (bands at 45 k-points) to 14 s (bands at 162 k-points) on 16 vCPUs (AMD EPYC), summing to 31 s.", "PBEsol+U DFPT permittivity and Born charges with their ground state (12 atoms, 144 k-points, spin-polarised): 2.1 min on 16 vCPUs (AMD EPYC).", "phono3py and FourPhonon, phonon Boltzmann transport with three-phonon scattering and randomly sampled four-phonon processes, after a fit of force constants to given forces (12 atoms, 630 three-phonon q-points): 4.5 min on 16 vCPUs (AMD EPYC).", "Together these used 8.8 vCPU-hours."]}}